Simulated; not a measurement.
{"formula": "GeP", "space_group": "R3m", "property": "lattice thermal conductivity", "of": {"temperature_K": 300}, "method": {"name": "the phonons' Boltzmann equation with three-phonon, four-phonon and isotope scattering but none by electrons, and wave-like tunnelling between branches, on forces from r²SCAN+rVV10", "program": "The DFT code, phono3py 4.13 and FourPhonon 1.3, with our own scripts for the force constants", "known_error": "In our test of r²SCAN+rVV10 near 300 K on 14 crystals of layers or chains, and none of molecules, it was typically a factor of 1.4 from the measured value, and mostly too high. None of those was a metal or a magnet, or held hydrogen."}, "notes": ["The conductivity is a mean over directions, for the perfect lattice as it is at 0 K, whether or not that survives to this temperature.", "The force constants were fitted to the forces in 150 randomly displaced supercells, without the long-range forces of Born charges, which need a gap.", "Across weak bonds the value is the least sure: in three layered crystals, other random supercells moved it by 11 to 24%, and the ratio of the best direction to the worst by up to 37%.", "The strongest bonds set the cubic forces' share, which says little of a loosely held atom.", "The carriers' medians are weighted by the heat that each mode carries, and that of the free path needn't be the product of the other two. These medians follow whichever modes still carry the heat, so more scattering can raise them.", "The carriers' speed along a direction is only its part that way, and the figures that name no direction are of the mean.", "Branches are counted from the lowest at each wavevector.", "The phonons' mesh has 3,969 wavevectors, and a listed mode's share of the heat is that of all its equivalent wavevectors together. The modes nearest Γ also stand for the longer waves that the mesh misses, so their shares, and those of the lowest frequencies, depend on the mesh.", "The grains' walls are taken to scatter every phonon. The values by axis within one grain include tunnelling.", "An element's sites are numbered in the order in which the structure lists them.", "The heat capacity and the diffusivity too are the vibrations' alone.", "The supercells' electrons are smeared by 0.2 eV, which weakens any anomaly that comes from the Fermi surface.", "Wavevectors q are in the reciprocal axes of the conventional cell."], "caution": "The crystal's structure or ground state is in some doubt; see the notes after the results.", "structure": {"cell": {"a": 3.618, "c": 23.206}, "sites": [["Ge", "3a", 0, 0, 0], ["Ge", "3a", 0, 0, 0.1061], ["P", "3a", 0, 0, 0.2881], ["P", "3a", 0, 0, 0.4847]], "relaxed_in": "r²SCAN+rVV10", "starting_structure": "a calculated one from the Alexandria database"}, "values": {"conductivity_W_per_m_K": 48, "conductivity_by_axis_W_per_m_K": {"a": 70, "b": 70, "c": 3.6}, "isotopically_pure_conductivity_W_per_m_K": 61, "conductivity_in_100_nm_grains_W_per_m_K": 17, "conductivity_by_axis_within_one_100_nm_grain_W_per_m_K": {"a": 25, "b": 25, "c": 1.1}, "frequency_below_which_heat_is_carried_in_100_nm_grains_cm-1": {"50%": 101, "90%": 157}, "percent_of_heat_by_the_lowest_three_branches_in_100_nm_grains": 62, "lattice_thermal_diffusivity_mm2_per_s": 29, "isochoric_heat_capacity_MJ_per_m3_K": 1.66, "heat_carriers": {"median_free_path_nm": 180, "median_speed_km_per_s": 3.1, "median_lifetime_ps": 52, "percent_of_heat_capacity_that_carries_half_the_heat": 2.8}, "heat_carriers_along_the_best_direction": {"median_speed_km_per_s": 2.5, "median_lifetime_ps": 52, "percent_of_heat_capacity_that_carries_half_the_heat": 1.9}, "heat_carriers_along_the_worst_direction": {"median_speed_km_per_s": 1.4, "median_lifetime_ps": 160, "percent_of_heat_capacity_that_carries_half_the_heat": 0.09}, "frequency_below_which_heat_is_carried_cm-1": {"50%": 79, "90%": 141}, "percent_of_heat_by_frequency_cm-1": {"0 to 20": 5, "20 to 40": 21, "40 to 60": 14, "60 to 80": 12, "80 to 100": 17, "100 to 120": 13, "120 to 140": 7, "140 to 160": 7, "over 160": 4}, "percent_of_heat_by_branch": {"1": 15, "2": 29, "3": 32, "4": 11, "5": 11, "6": 0, "7 to 12": 1}, "modes_that_carry_the_most_heat": [{"branch": 3, "at": "q = (1/21, 0, 0)", "equivalent_wavevectors": 6, "frequency_cm-1": 32, "speed_km_per_s": 6.2, "lifetime_ps": 380, "percent_of_heat": 4.5}, {"branch": 3, "at": "q = (0, 1/21, 1/3)", "equivalent_wavevectors": 6, "frequency_cm-1": 33, "speed_km_per_s": 5.9, "lifetime_ps": 340, "percent_of_heat": 3.2}, {"branch": 2, "at": "q = (1/21, 0, 0)", "equivalent_wavevectors": 6, "frequency_cm-1": 20, "speed_km_per_s": 3.8, "lifetime_ps": 660, "percent_of_heat": 2.9}, {"branch": 3, "at": "q = (1/21, 0, 1/3)", "equivalent_wavevectors": 6, "frequency_cm-1": 35, "speed_km_per_s": 6.0, "lifetime_ps": 200, "percent_of_heat": 1.9}, {"branch": 3, "at": "q = (1/21, 1/21, 1/3)", "equivalent_wavevectors": 12, "frequency_cm-1": 55, "speed_km_per_s": 5.6, "lifetime_ps": 130, "percent_of_heat": 1.8}, {"branch": 2, "at": "q = (1/21, 0, 1/3)", "equivalent_wavevectors": 6, "frequency_cm-1": 20, "speed_km_per_s": 3.5, "lifetime_ps": 520, "percent_of_heat": 1.7}, {"branch": 3, "at": "q = (1/21, 1/21, 0)", "equivalent_wavevectors": 6, "frequency_cm-1": 54, "speed_km_per_s": 5.7, "lifetime_ps": 160, "percent_of_heat": 1.2}, {"branch": 3, "at": "q = (1/21, 1/21, 2/3)", "equivalent_wavevectors": 12, "frequency_cm-1": 57, "speed_km_per_s": 5.4, "lifetime_ps": 81, "percent_of_heat": 0.9}], "heat_capacity_weighted_anharmonic_linewidth_percent_of_frequency": 0.3, "cubic_forces_at_classical_thermal_displacements_percent_of_harmonic": 15, "four_phonon_percent_of_heat_carrying_phonons_scattering": 8, "tunnelling_percent_of_conductivity": 0}, "ground_state": {"method": "r²SCAN+rVV10", "program": "dft", "energy_above_hull_meV_per_atom": 8, "magnetic_order": "none"}, "notes_on_the_results": {"notes": ["In r²SCAN+rVV10 the crystal has no gap, or one of under 0.1 eV. Heat that electrons carry, which is most of a good metal's, is left out, and so is their scattering of phonons. In our test, InAs, InSb and black phosphorus, whose calculated gaps are under 0.1 eV, came within 13% of their measured conductivities. Cu, TiC and θ-TaN came within 15% of the lattice's part in published calculations that have that scattering, but W was 4 times as high. Al was about 2 to 3.5 times as high as published even without it. TiN, HfN, TaC and NbC, which were checked for their high values, were 4 to 9 times as high as published lattice parts.", "The conductivity would be 12% higher without four-phonon scattering, and 12% lower in the relaxation-time approximation.", "Our own correction for the longest sound waves, which phono3py's mesh samples poorly, gives 7% of the conductivity.", "By the fitted force constants, the lowest optical mode at Γ is 74 cm⁻¹, moving the atoms mostly perpendicular to c, with 71% of its kinetic energy on Ge (36% on Ge1 and 35% on Ge2) and 29% on P (15% on P2 and 14% on P1); and the lowest mode of the waves that double the cell, at q = (0, 0, 3/2), is 26 cm⁻¹, moving the atoms mostly perpendicular to c, with 71% of its kinetic energy on Ge (37% on Ge1 and 34% on Ge2) and 29% on P (15% on P1 and 14% on P2). Under 40 cm⁻¹ the fit can be off by tens of cm⁻¹, and can hide a weak instability. A mode can be low because its atoms are heavy, so these shares needn't show which atom is held most loosely.", "A separate calculation of its harmonic spectrum, by frozen waves, found no imaginary mode at its own wavevectors.", "The remaining notes are on the crystal's structure and ground state.", "The crystal lies 8 meV per atom above another structure of this formula, a measured one (COD 1562070) in space group C2/m.", "The ground state's bands, in r²SCAN+rVV10, touch or overlap only slightly, and that functional can close a real gap."]}, "run_times": {"this_property": ["Drawing of randomly displaced supercells: 1 s on 4 vCPUs (AMD EPYC).", "r²SCAN+rVV10 single point, 154 runs: from 5 s (20 atoms, 36 k-points) to 58 s (32 atoms, 72 k-points) on 16 vCPUs, summing to 43 min.", "phono3py and FourPhonon, phonon Boltzmann transport with three-phonon scattering and randomly sampled four-phonon processes, after a fit of force constants to given forces (4 atoms, 3,969 three-phonon q-points): 4.5 min on 16 vCPUs (Intel Xeon).", "Together these used 13 vCPU-hours."]}}